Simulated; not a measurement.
{"material": "amorphous Zr₂Al₂O₇", "defect": "interstitial Br", "method": "These results are calculated by density functional theory, in the hybrid HSE06 unless a key names another functional. The film is modelled by 6 periodic cells, with no surface, which were chosen from 8 for a low energy and a wide gap. First the learned potential PET-MAD-S 1.6 quenched them from the melt at about 60 K/ps, with springs to keep hot anions from pairing. r²SCAN then aged each by keeping whichever of over 100 local disturbances lowered it, and r²SCAN+rVV10 relaxed it to zero stress. Plain r²SCAN then relaxed its atoms once more. Each site is a random hollow of a cell. The film only relaxes about the defect, and isn't melted or annealed with it, so an impurity that was there during growth may be bonded otherwise. The search can move the defect by a bond or more, and to another place at each charge. Our plane-wave PAW DFT code relaxed each charge at fixed volume and spin, first in r²SCAN (500 eV) from distorted starts and from the neighbouring charges' structures, and then in HSE06 (450 eV) from the best of those, at Γ. Spin–orbit coupling and zero-point motion are left out. Charged cells have Kumagai and Oba's correction, and vertical levels that of Gake et al., both in our own code, with the film's dielectric constants from perturbation theory in r²SCAN, at Γ in one to three of its cells.", "known_error": "In our tests, mostly on vacancies, H and main-group guests in oxides and nitrides, a site's thermodynamic level in HSE06 moved by 0.05 eV in VASP at the same structures (root mean square), by 0.2 in a cell four times as large, and by 0.2 with 60% more starts, which moved a mean of six sites by 0.1. Most hardly moved, and a few by 1 eV or more. Those starts moved HSE06's vertical levels by 0.4 eV, and formation energies in both HSE06 and r²SCAN by 0.2, apart from two sites in Si₃N₄. Where we compared them, HSE06's gaps of such cells lay from about 1.5 eV under measured ones (SiO₂ and AlN) to about 1 over (Nb₂O₅), so whether a level near an edge is in a real film's gap isn't settled.", "check_against_measurements": "In HSE06, eleven vertical levels in amorphous oxides were 0.9 eV from measured absorption, photoemission and detrapping energies (root mean square), which misses our bar of 0.6, though an absorption also has the attraction that these leave out. The error in a change was 1.2 eV, against 2.1 for predicting none. HSE06's thermodynamic levels in two silicate glasses failed against redox potentials in melts: under 80% of pairs were in order, and changes were worse than predicting none. A melt compensates each charge and these cells don't, and the errors follow the defect's charge, by about 1 eV for each unit.", "definitions": "A level is the Fermi level at which two relaxed charges are equal in energy, whatever barrier lies between them. A vertical level keeps the atoms of its first charge, and has no attraction between electron and hole. Each method's edges are its own highest filled and lowest empty levels of the same cell with nothing added. They can be tail states, and they and the film's own traps can lie on the miscoordinated atoms that a fast quench leaves. U is the level at which a charge gains an electron less that at which it loses one. It is given only at sites where every carrier is on or beside the defect, so its mean needn't be the difference of the mean levels. A carrier counts as spread if under about half of it lies in a sphere of 15 atoms' volume. So small a cell can't hold a shallow, hydrogen-like state. A state with no unpaired electron is spin-restricted. Each method has its own state of each charge, which is the lowest that it found, except that one with a spread carrier has to be 0.7 eV lower to count, and one with a carrier trapped elsewhere 0.5 eV. Charges that weren't tried can be lower, as the film itself can trap further carriers. A bond is any contact within 0.45 Å of the covalent radii's sum that no third atom bridges at over 80°. Formation energies have the Fermi level at the method's own valence edge, and exchange atoms with solid Br₂. They leave out what the glass itself gained, where undoing the defect shows a gain. An atom's spin or share is that in its Voronoi cell.", "charges_tried": ["+1", "0", "−1"], "site": "4 of 6", "place_angstrom": [5.66, 3.41, 8.86], "the_host_cells_atoms_by_number_of_bonds_in_r2scan": {"Al": {"4": 10, "5": 8, "6": 2}, "O": {"2": 2, "3": 54, "4": 13, "5": 1}, "Zr": {"5": 1, "6": 8, "7": 10, "8": 1}}, "structure_before_relaxing_made_from_the_r2scan_host": {"lattice_angstrom": [[10.825, 0.363, -0.146], [0.36, 10.8, 0.11], [-0.147, 0.114, 10.931]], "positions_angstrom": {"Al1": [8.62, 1.6, 8.9], "Al2": [7.58, 10.21, 0.3], "Al3": [9.9, 3.07, 6.56], "Al4": [7.28, 7.01, 9.49], "Al5": [2.55, 7.29, 1.94], "Al6": [4.23, 2.61, 1.33], "Al7": [7.4, 5.77, 1.21], "Al8": [0.47, 0.32, 7.69], "Al9": [0.63, 0.97, 4.49], "Al10": [3.41, 1.1, 4.15], "Al11": [5.43, 6.5, 3.53], "Al12": [4.3, 4.5, 7.26], "Al13": [2.96, 9.18, 3.81], "Al14": [6.0, 3.12, 3.83], "Al15": [-0.04, 1.85, 0.77], "Al16": [7.26, 8.46, 2.86], "Al17": [5.66, 9.37, 5.38], "Al18": [8.4, 4.58, 8.65], "Al19": [2.14, 2.72, 6.81], "Al20": [8.94, 8.15, 7.1], "O21": [10.21, 2.54, 4.97], "O22": [6.53, 9.32, 1.5], "O23": [3.67, 8.76, 9.24], "O24": [0.43, 10.71, 1.55], "O25": [4.21, 10.71, 0.08], "O26": [4.81, 0.51, 8.17], "O27": [4.79, 2.16, 4.75], "O28": [2.15, 1.82, 5.27], "O29": [8.53, 4.0, 7.0], "O30": [3.69, 6.69, 3.3], "O31": [4.61, 6.11, 6.29], "O32": [0.76, 6.1, 5.64], "O33": [2.18, 10.78, 3.63], "O34": [6.29, 4.76, 0.22], "O35": [-0.23, 4.74, 3.29], "O36": [3.4, 4.2, 1.33], "O37": [8.05, 9.9, 3.7], "O38": [4.32, 10.17, 4.61], "O39": [8.63, 4.89, 4.64], "O40": [10.26, 11.22, 3.91], "O41": [4.17, 5.38, 8.77], "O42": [3.5, 7.03, 0.4], "O43": [6.34, 9.62, 10.0], "O44": [1.32, 6.0, 1.52], "O45": [7.97, 8.26, 8.53], "O46": [9.11, 2.29, 1.45], "O47": [7.23, 1.41, 7.67], "O48": [8.36, 7.0, 5.92], "O49": [5.66, 8.69, 7.03], "O50": [9.15, 9.68, 1.04], "O51": [2.59, 8.17, 5.22], "O52": [3.8, 2.76, 7.63], "O53": [1.46, 5.86, 9.66], "O54": [1.82, 1.6, 0.18], "O55": [6.36, 6.85, 2.08], "O56": [3.65, 8.99, 2.11], "O57": [10.57, 7.65, 7.48], "O58": [10.7, 8.15, 10.39], "O59": [1.82, 1.35, 8.07], "O60": [0.53, 3.49, 7.22], "O61": [8.59, 10.71, 9.57], "O62": [8.31, 6.47, 10.85], "O63": [1.35, 8.34, 2.83], "O64": [5.57, 7.18, 9.95], "O65": [4.28, 2.88, 10.47], "O66": [8.04, 4.44, 2.07], "O67": [5.87, 3.84, 6.74], "O68": [10.41, 8.63, 4.76], "O69": [6.79, 1.08, 0.3], "O70": [8.05, 3.19, 9.64], "O71": [8.78, 9.86, 6.69], "O72": [3.44, 1.49, 2.39], "O73": [2.33, 7.25, 7.62], "O74": [7.53, 2.31, 4.31], "O75": [1.0, 10.54, 6.13], "O76": [5.95, 4.93, 4.22], "O77": [0.12, 3.72, 0.63], "O78": [2.59, 4.58, 6.71], "O79": [10.08, 1.5, 10.01], "O80": [9.78, 1.59, 7.48], "O81": [2.48, 4.45, 4.0], "O82": [8.9, 7.62, 2.83], "O83": [6.11, 8.03, 4.27], "O84": [0.55, 2.24, 2.78], "O85": [1.88, 9.37, 0.04], "O86": [9.94, 5.39, 8.88], "O87": [7.17, 5.76, 8.25], "O88": [0.75, 9.53, 8.53], "O89": [5.77, 2.88, 2.13], "O90": [6.55, 10.82, 5.9], "Zr91": [4.49, 7.41, 8.03], "Zr92": [0.79, 5.48, 7.75], "Zr93": [1.76, 7.99, 9.61], "Zr94": [8.18, 0.37, 4.97], "Zr95": [7.35, 2.85, 0.66], "Zr96": [2.52, 10.81, 1.46], "Zr97": [4.41, 5.19, -0.19], "Zr98": [9.41, 3.4, 3.21], "Zr99": [10.46, 10.26, 10.58], "Zr100": [5.48, 1.82, 6.74], "Zr101": [9.79, 6.57, 4.32], "Zr102": [1.53, 4.06, 2.33], "Zr103": [7.21, 5.27, 6.0], "Zr104": [2.76, 5.99, 5.14], "Zr105": [10.26, 9.55, 2.82], "Zr106": [10.56, 6.12, 10.76], "Zr107": [4.77, 8.91, 11.19], "Zr108": [3.39, 1.39, 9.45], "Zr109": [0.95, 8.51, 6.37], "Zr110": [7.04, 10.16, 8.16], "Br111": [5.66, 3.41, 8.86]}}, "gap_in_hse06_ev": 5.17, "gap_in_r2scan_ev": 4.0, "levels": [{"charges": "+1/0", "above_valence_edge_in_hse06_ev": 2.61, "below_conduction_edge_in_hse06_ev": 2.56, "above_valence_edge_in_r2scan_ev": 1.72}, {"charges": "0/−1", "above_valence_edge_in_hse06_ev": 1.65, "below_conduction_edge_in_hse06_ev": 3.53, "above_valence_edge_in_r2scan_ev": 1.01}, {"charges": "+1/−1", "above_valence_edge_in_hse06_ev": 2.13, "below_conduction_edge_in_hse06_ev": 3.05, "above_valence_edge_in_r2scan_ev": 1.36}], "vertical_levels": [{"from_charge": "0", "to_charge": "+1", "above_valence_edge_in_hse06_ev": 0.39, "below_conduction_edge_in_hse06_ev": 4.78}, {"from_charge": "0", "to_charge": "−1", "above_valence_edge_in_hse06_ev": 3.73, "below_conduction_edge_in_hse06_ev": 1.44}], "u_by_charge_in_hse06_ev": {"0": -0.97}, "gained_by_the_glass_itself_in_r2scan_ev": 0.08, "states_in_hse06": [{"charge": "+1", "unpaired_electrons": 0, "carriers": "on or beside the defect", "lowest_of_the_charges_tried_at_fermi_levels": "below 2.13 eV", "formation_energy_in_r2scan_ev": 1.5, "correction_included_in_hse06_ev": 0.31, "bonds_of_the_added_Br": "O at 1.80, Zr at 2.88, Zr at 3.13 Å", "new_bonds_between_anions": ["O65–Br111 at 1.80 Å"], "other_minima": [{"uncorrected_energy_over_this_in_hse06_ev": 0.24, "unpaired_electrons": 0}], "unpaired_electrons_tried_in_either_method": [0, 2], "starts": {"HSE06": 2, "r²SCAN": 24}, "largest_force_ev_per_angstrom": 0.016, "relaxed_positions_of_atoms_that_moved_over_0.15_angstrom": {"Al6": [4.19, 2.74, 1.43], "Al7": [7.56, 5.9, 1.44], "Al8": [0.33, 0.23, 7.58], "Al15": [-0.08, 2.09, 0.55], "O21": [10.03, 2.34, 5.08], "O22": [6.68, 9.13, 1.43], "O23": [3.77, 9.0, 9.13], "O25": [4.27, 10.89, 0.13], "O26": [4.71, 0.22, 7.68], "O29": [8.45, 3.93, 7.13], "O34": [6.59, 4.78, 0.08], "O36": [3.46, 4.37, 1.41], "O37": [8.26, 9.84, 3.66], "O39": [8.74, 4.79, 4.83], "O40": [10.29, 11.28, 3.77], "O41": [4.28, 5.43, 8.88], "O42": [3.43, 7.24, 0.33], "O43": [6.28, 9.91, 10.0], "O46": [9.32, 2.4, 1.48], "O47": [7.06, 1.4, 7.9], "O50": [9.27, 9.53, 1.03], "O52": [3.76, 2.68, 7.45], "O54": [1.69, 2.0, 0.72], "O55": [5.87, 6.51, 1.75], "O56": [3.81, 9.21, 2.08], "O58": [10.97, 8.31, 10.53], "O59": [1.75, 1.16, 8.01], "O62": [8.4, 6.59, 10.94], "O63": [1.51, 8.41, 2.71], "O65": [4.22, 3.23, 10.59], "O66": [8.0, 4.39, 2.21], "O68": [10.42, 8.51, 4.52], "O69": [7.15, 1.0, 0.79], "O70": [8.24, 3.16, 9.76], "O75": [0.86, 10.46, 6.03], "O77": [0.03, 3.9, 0.64], "O82": [8.37, 7.1, 2.77], "O84": [0.57, 2.39, 3.16], "O85": [2.04, 9.86, -0.35], "O90": [6.68, 10.82, 5.8], "Zr95": [7.48, 2.88, 0.79], "Zr96": [2.56, 10.96, 1.47], "Zr97": [4.72, 5.37, 0.0], "Zr105": [10.42, 9.66, 2.71], "Zr107": [4.83, 8.99, 11.31], "Zr108": [3.26, 0.25, 9.03], "Br111": [5.47, 2.4, 9.6]}}, {"charge": "0", "unpaired_electrons": 1, "carriers": "on or beside the defect", "formation_energy_in_r2scan_ev": 3.22, "bonds_of_the_added_Br": "O at 2.24, Zr at 2.71, Zr at 2.72, Zr at 2.96 Å", "atoms_with_most_spin": [{"atom": "O65", "spin": 0.43, "from_the_added_atom_angstrom": 2.2, "bonds": "Al at 1.81, Zr at 2.13, Br at 2.24, Zr at 2.54 Å"}, {"atom": "Br111", "spin": 0.43}], "other_minima": [{"uncorrected_energy_over_this_in_hse06_ev": -0.28, "unpaired_electrons": 1, "carriers": "some trapped elsewhere in the film"}], "unpaired_electrons_tried_in_either_method": [1], "starts": {"HSE06": 2, "r²SCAN": 25}, "largest_force_ev_per_angstrom": 0.04, "relaxed_positions_of_atoms_that_moved_over_0.15_angstrom": {"Al4": [7.34, 6.92, 9.61], "Al6": [4.19, 2.74, 1.45], "Al7": [7.52, 5.86, 1.48], "Al15": [0.07, 1.95, 0.48], "O21": [10.33, 2.65, 5.01], "O22": [6.63, 9.12, 1.46], "O26": [4.7, 0.37, 7.89], "O30": [3.6, 6.81, 3.39], "O34": [6.55, 4.74, 0.14], "O36": [3.5, 4.38, 1.51], "O37": [8.24, 9.84, 3.68], "O39": [8.72, 4.82, 4.77], "O40": [10.23, 11.42, 3.9], "O41": [4.25, 5.43, 8.92], "O43": [6.31, 9.85, 10.05], "O46": [9.4, 2.5, 1.36], "O47": [7.25, 1.28, 7.56], "O50": [9.28, 9.54, 1.09], "O55": [5.85, 6.47, 1.79], "O62": [8.41, 6.48, 10.98], "O63": [1.43, 8.51, 2.74], "O65": [3.88, 3.05, 10.59], "O66": [7.98, 4.34, 2.23], "O68": [10.4, 8.57, 4.55], "O69": [7.2, 0.97, 0.89], "O70": [8.32, 3.11, 9.69], "O77": [0.37, 3.77, 0.56], "O79": [10.23, 1.42, 9.84], "O82": [8.33, 7.09, 2.79], "O84": [0.68, 2.38, 2.95], "Zr95": [7.51, 2.86, 0.77], "Zr97": [4.69, 5.36, 0.04], "Zr105": [10.38, 9.81, 2.8], "Br111": [5.77, 2.43, 9.56]}}, {"charge": "−1", "unpaired_electrons": 0, "lowest_of_the_charges_tried_at_fermi_levels": "above 2.13 eV", "formation_energy_in_r2scan_ev": 4.23, "correction_included_in_hse06_ev": -0.13, "bonds_of_the_added_Br": "Al at 2.59, Zr at 2.73, Zr at 2.95 Å", "other_minima": [{"uncorrected_energy_over_this_in_hse06_ev": 0.28, "unpaired_electrons": 0}], "unpaired_electrons_tried_in_either_method": [0], "starts": {"HSE06": 2, "r²SCAN": 15}, "largest_force_ev_per_angstrom": 0.024, "relaxed_positions_of_atoms_that_moved_over_0.15_angstrom": {"Al3": [9.83, 2.98, 6.7], "Al6": [4.11, 2.52, 1.12], "Al7": [7.61, 5.97, 1.43], "Al8": [0.43, 0.19, 7.62], "Al15": [-0.28, 2.21, 0.63], "Al16": [7.34, 8.56, 3.01], "O21": [9.75, 2.14, 5.23], "O22": [6.69, 9.19, 1.55], "O23": [3.8, 8.97, 9.17], "O24": [0.62, 10.36, 1.56], "O25": [4.46, 10.48, 0.34], "O26": [4.83, 0.33, 7.93], "O29": [8.48, 3.91, 7.18], "O34": [6.69, 4.93, 0.12], "O35": [-0.34, 4.86, 3.21], "O36": [3.48, 4.19, 1.02], "O37": [8.25, 9.86, 3.7], "O39": [8.79, 4.8, 4.91], "O41": [4.22, 5.48, 8.87], "O46": [9.22, 2.42, 1.62], "O48": [8.2, 7.02, 5.87], "O50": [9.26, 9.55, 1.03], "O52": [3.78, 2.7, 7.48], "O53": [1.4, 6.04, 9.57], "O54": [1.27, 2.06, 1.38], "O55": [5.9, 6.63, 1.76], "O57": [10.47, 7.55, 7.34], "O58": [11.13, 8.36, 10.65], "O59": [1.82, 1.13, 8.01], "O62": [8.47, 6.71, 10.94], "O63": [1.35, 8.2, 2.93], "O65": [2.91, 1.82, 10.76], "O66": [7.95, 4.46, 2.25], "O68": [10.34, 8.51, 4.66], "O69": [7.14, 1.05, 0.7], "O70": [8.27, 3.19, 9.83], "O75": [0.9, 10.43, 6.06], "O77": [-0.09, 3.97, 0.63], "O80": [9.83, 1.54, 7.68], "O82": [8.4, 7.16, 2.79], "O84": [0.43, 2.56, 3.61], "O85": [2.07, 10.05, -0.48], "O88": [0.68, 9.38, 8.42], "O89": [5.63, 3.0, 2.02], "Zr93": [1.94, 8.14, 9.58], "Zr95": [7.38, 2.95, 0.83], "Zr96": [2.61, 11.04, 1.4], "Zr97": [4.75, 5.37, -0.04], "Zr98": [9.32, 3.39, 3.45], "Zr106": [10.66, 6.3, 10.76], "Zr107": [4.93, 8.78, 11.35], "Zr108": [3.3, 0.5, 9.34], "Br111": [5.3, 2.81, 9.85]}}]}